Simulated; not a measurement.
{"formula": "C6H4ClN3O4", "space_group": "P2_1", "property": "orbital make-up of the electronic states", "method": {"name": "r²SCAN+rVV10, with Löwdin's projections of the states", "program": "our DFT code", "known_error": "In our tests on 61 crystals, our DFT code and VASP agreed within 0.05 eV on a centre and 1 point on a share nine times in ten, but another choice of orbitals often changes a share by 10 to 60% of itself, and typically moves a centre by 0.1 eV, or by 0.3 for an early metal's d and 0.7 for a metal's p."}, "notes": ["Our DFT code projects the states on free atoms' orbitals, made orthogonal by Löwdin's method, and our own script averages over energy, so counts and shares are approximate.", "A shell's centre is the mean energy of the middle 80% of its filled states, over all its element's atoms, and its marks are the means around their 10% and 90% points. Its count includes its share of the bonds, so a formally empty shell has one too.", "What a shell has below the lowest energy that is counted, as in the 2s bands of N, O and F, is left out, so its count can be short.", "Energies are from the valence-band top, and states are counted down to −12 eV. A shell may have gaps between its marks, so its centre is a mean and needn't be a level. Weight in a distant band can pull a mark far out, and the centre too.", "The shares of the highest filled and the lowest empty state are means over any states that are degenerate with them. Those within 0.3 eV can differ, since a flatter band nearby can outweigh that state.", "The rest of the states lies in shells that aren't named, such as most elements' outer s, or in no orbital, as between the atoms.", "The remaining notes are on the crystal's structure and ground state.", "In a crystal of molecules, the gap in r²SCAN+rVV10 was typically 35 to 45% narrower than by G₀W₀ in our tests."], "caution": "The crystal's structure or ground state is in some doubt; see the notes after the results.", "values": {"filled_shells": {"C 2p": {"electrons_per_atom": 2.5, "centre_eV": -5.22, "lower_mark_eV": -9.2, "upper_mark_eV": -1.1}, "H 1s": {"electrons_per_atom": 0.5, "centre_eV": -6.7, "lower_mark_eV": -9.5, "upper_mark_eV": -4.1}, "O 2p": {"electrons_per_atom": 4.4, "centre_eV": -3.57, "lower_mark_eV": -8.4, "upper_mark_eV": -1.3}, "N 2p": {"electrons_per_atom": 2.5, "centre_eV": -6.98, "lower_mark_eV": -9.0, "upper_mark_eV": -1.8}, "Cl 3p": {"electrons_per_atom": 5.0, "centre_eV": -3.12, "lower_mark_eV": -6.4, "upper_mark_eV": -1.2}}, "shares_within_0.3_eV_of_the_valence_band_top_percent": {"C 2p": 49, "N 2p": 27, "Cl 3p": 12, "O 2p": 11, "the rest": 1}, "shares_within_0.3_eV_of_the_conduction_band_bottom_percent": {"O 2p": 43, "N 2p": 29, "C 2p": 24, "the rest": 3}, "shares_of_the_highest_filled_state_percent": {"C 2p": 49, "N 2p": 28, "Cl 3p": 11, "O 2p": 11, "the rest": 1}, "shares_of_the_lowest_empty_state_percent": {"O 2p": 44, "N 2p": 29, "C 2p": 24, "the rest": 3}}, "structure": {"cell": {"a": 8.058, "b": 3.587, "c": 13.281, "beta": 86.66}, "sites": [["C", "2a", 0.0263, -0.0463, 0.2806], ["C", "2a", 0.0575, 1, 0.1783], ["C", "2a", 0.1457, 0.0384, 0.3499], ["C", "2a", 0.2104, 0.1403, 0.1431], ["C", "2a", 0.2946, 0.185, 0.3147], ["C", "2a", 0.3352, 0.2507, 0.2096], ["H", "2a", 0.0341, 0.423, 0.8743], ["H", "2a", 0.1193, -0.0056, 0.4298], ["H", "2a", 0.4362, 0.9637, 0.7674], ["H", "2a", 0.4911, 0.9582, 0.8925], ["O", "2a", 0.1454, 0.9945, 0.9817], ["O", "2a", 0.1478, 0.1943, 0.5954], ["O", "2a", 0.2417, 0.279, 0.7437], ["O", "2a", 0.3621, 0.3379, 0.0006], ["N", "2a", 0.1314, 0.3001, 0.6834], ["N", "2a", 0.2401, 0.159, 0.0353], ["N", "2a", 0.4801, 0.4017, 0.1809], ["Cl", "2a", 0.4412, 0.3054, 0.398]], "relaxed_in": "r²SCAN+rVV10", "starting_structure": "a measured one from the Crystallography Open Database"}, "ground_state": {"method": "r²SCAN+rVV10", "program": "our DFT code", "energy_above_hull_meV_per_atom": 546, "magnetic_order": "none"}, "notes_on_the_results": {"notes": ["The remaining notes are on the crystal's structure and ground state.", "The crystal's relaxation moved far from the starting structure."]}, "run_times": {"this_property": ["Our DFT code, r²SCAN+rVV10 single point with density of states (36 atoms, 63 k-points, 560-point k-mesh for the density of states): 1.7 min on 16 vCPUs (AMD EPYC)."]}}